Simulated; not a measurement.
{"formula": "Na2AuNpO6", "space_group": "C2/m", "property": "band gap", "method": {"name": "HSE06, without phonons or spin–orbit coupling, but for the values that name the coupling", "program": "dft", "known_error": "In our three tests on gaps that end in an empty f level, HSE06 without spin–orbit coupling lay 0 to 1.1 eV above the measured optical gap."}, "notes": ["The change that spin–orbit coupling makes to the gap is from HSE06 made self-consistent with it.", "Coordinates of k are in the reciprocal axes of the conventional cell."], "structure": {"cell": {"a": 11.115, "b": 5.623, "c": 5.058, "beta": 116.31}, "sites": [["Na", "4i", 0.2448, 0, 0.6817], ["Au", "2a", 0, 0, 0], ["Np", "2d", 0, 0.5, 0.5], ["O", "4i", 0.3342, 0, 0.1845], ["O", "8j", 0.0798, 0.2399, 0.3169]], "relaxed_in": "r²SCAN", "starting_structure": "a calculated one from the Alexandria database"}, "values": {"band_gap_eV": 2.05, "gap_type": "indirect", "valence_top_at": "zone-boundary point k = (0.5, 0.5, −0.5)", "conduction_bottom_at": "zone-boundary point k = (0, 0, 0.5)", "least_direct_gap_eV": 2.21, "least_direct_gap_at": "zone-boundary point k = (0, 0, 0.5)", "band_gap_with_spin_orbit_eV": 2.08, "least_direct_gap_with_spin_orbit_eV": 2.12}, "ground_state": {"method": "r²SCAN", "program": "dft", "energy_above_hull_meV_per_atom": 31, "band_gap_eV": 0.79, "band_gap_with_spin_orbit_eV": 0.69, "magnetic_order": "none"}, "notes_on_the_results": {"notes": ["The coupling changes the ground state's gap by at most a third, and on average narrows its direct gaps by under a third of the least one, so the bands are taken not to be inverted by it."]}, "run_times": {"this_property": ["HSE06 single point with band energies, 2 runs (10 atoms): 71 s (100 k-points, bands at 7 k-points) and 4.0 min (135 k-points, bands at 8 k-points) on 16 vCPUs (Intel Xeon).", "HSE06+SOC single point with band energies (10 atoms, 100 k-points, bands at 2 k-points): 8.9 min on 16 vCPUs (Intel Xeon).", "Together these used 3.7 vCPU-hours."]}}